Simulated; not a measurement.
{"formula": "CrSb", "space_group": "P6_3/mmc", "property": "surface energy and work function", "of": {"face": "(0 0 0 1)", "terminations": ["Cr, with Sb at 1.39 Å beneath it as cut", "Sb, with Cr at 1.39 Å beneath it as cut"]}, "method": {"name": "r²SCAN on a slab", "program": "dft", "known_error": "In our r²SCAN tests on four faces of Fe and Ni, work functions were 0.25 to 1.0 eV too low, and Fe's mean surface energy matched measurement; other magnets' are untested."}, "notes": ["The slab was started in the crystal's magnetic order, and no other was tried at the face.", "The surface stress is rough: in our test on one face of a metal, it went from 0.8 to 1.9 N/m with the mesh and the thickness.", "The moments are sizes, for each element's outermost atoms, however deep those lie. Each is within a sphere whose radius is about 0.4 of its atom's shortest bond, so a change in that bond at the face changes the value by that alone.", "The cut breaks 19.9 Cr–Sb (2.78 Å) and 6.6 Cr–Cr (2.77 Å) bonds per nm², for the two new faces together.", "The slab's two sides differ, so its energy and stress are their means, and any pair of numbers is in the order of the terminations.", "The slab is bare and stoichiometric. A learned potential (PET-OMat) chose its cut and starting positions, from which r²SCAN relaxed it, with its middle held. A reconstruction may have been missed, and no other thickness was tried.", "The values leave out spin–orbit coupling.", "The remaining notes are on the crystal's structure and ground state.", "r²SCAN can give a metal moments that are too large, or that the real one lacks, and can choose the wrong order.", "r²SCAN's large moments on Cr made several metals' volumes over 5% too large in our tests."], "caution": "The crystal's structure or ground state is in some doubt; see the notes after the results.", "structure": {"cell": {"a": 4.171, "c": 5.541}, "sites": [["Cr", "2a", 0, 0, 0], ["Sb", "2c", "1/3", "2/3", 0.25]], "relaxed_in": "r²SCAN", "starting_structure": "a measured one from the Crystallography Open Database", "slab": {"atoms": 12, "thickness_A": 16.6, "surface_cell": {"a": 4.17, "b": 4.17, "gamma": 120.0}}}, "values": {"mean_surface_energy_J_per_m2": 1.28, "work_function_eV": [3.34, 4.64], "mean_tensile_surface_stress_averaged_over_directions_N_per_m": -0.2, "outer_atoms_move_out_from_slab_middle_A": [{"Cr": -0.07}, {"Sb": -0.23}], "moment_within_spheres_of_topmost_atoms_μB": [{"Cr": 3.9}, {"Cr": 3.0}], "their_moment_within_spheres_in_the_crystal_μB": [{"Cr": 3.24}, {"Cr": 3.24}]}, "ground_state": {"method": "r²SCAN", "program": "dft", "energy_above_hull_meV_per_atom": 0, "magnetic_order": "antiferromagnetic"}, "notes_on_the_results": {"notes": ["Another cut of this face gives 1.24 J/m².", "Another cut of this face gives 1.26 J/m².", "The remaining notes are on the crystal's structure and ground state.", "Its volume ends 5% larger than in the measured structure from which it began, which is beyond the usual error."]}, "run_times": {"this_property": ["The learned potential PET-OMat, first guess at the structure, which DFT may not use (4 atoms): 7 s on 4 vCPUs (Intel Xeon).", "The learned potential PET-OMat, screening and relaxations of candidate slabs, 3 runs (at most 96 atoms): from 29 s (1 face) to 70 s (13 faces) on 16 vCPUs (Intel Xeon), summing to 2.1 min.", "r²SCAN relaxation in a fixed cell, 6 runs (spin-polarised, cell with vacuum): from 27 s (12 atoms, 81 k-points, 4 steps) to 2.5 min (32 atoms, 30 k-points, 5 steps) on 16 vCPUs (Intel Xeon), summing to 8.7 min.", "r²SCAN single point, 8 runs (spin-polarised): from 28 s (12 atoms, 169 k-points, cell with vacuum) to 2.8 min (24 atoms, 104 k-points, cell with vacuum) on 16 vCPUs (Intel Xeon), summing to 11 min.", "r²SCAN single point, 3 runs (4 atoms, spin-polarised): from 23 s (2,028 k-points) to 2.2 min (2,340 k-points) on 4 vCPUs (Intel Xeon), summing to 4.5 min.", "Together these used 6.3 vCPU-hours.", "These runs were for 6 cuts of its faces together."]}}